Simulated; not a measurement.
{"formula": "Fr2TlGaCl6", "space_group": "Fm-3m", "property": "spin–orbit splittings at the band edges", "method": {"name": "r²SCAN with spin–orbit coupling", "program": "dft", "known_error": "In our tests on 11 semiconductors with no atom heavier than tellurium, r²SCAN's split-off energies were typically 5% under the measured ones (in Carrier and Wei, arXiv:cond-mat/0403409), while its gaps are usually too narrow, and its spin splittings have had only one test against measurement (Sakano et al., arXiv:1205.3005)."}, "notes": ["The bands, and so the gap, were made self-consistent with spin–orbit coupling, with no atom moved.", "The crystal has an inversion, which with time reversal keeps every level twofold, so no band's spins are split.", "The remaining notes are on the crystal's structure and ground state.", "Nearly all the compounds of Fr from which the hull is built are copies of like elements' compounds, so a missing competing phase is likelier than usual.", "Without spin–orbit coupling, the gap in r²SCAN+rVV10 of a halide of Tl or Pb is typically about 10% too narrow."], "values": {"r²SCAN_gap_without_the_coupling_eV": 2.8, "r²SCAN_gap_with_the_coupling_eV": 2.71, "valence_top_at": "X", "conduction_bottom_at": "L", "valence_spin_splitting_meV": 0, "valence_spin_splitting_coefficient_α_eV_Å": 0, "conduction_spin_splitting_meV": 0, "conduction_spin_splitting_coefficient_α_eV_Å": 0}, "structure": {"cell": {"a": 10.752}, "sites": [["Fr", "8c", 0.25, 0.25, 0.25], ["Tl", "4a", 0, 0, 0], ["Ga", "4b", 0.5, 0.5, 0.5], ["Cl", "24e", 0.2792, 0, 0]], "relaxed_in": "r²SCAN+rVV10", "starting_structure": "a guess, made by putting other elements into another crystal's structure, with its cell estimated from like compounds, by learned potentials and a fit to DFT's volumes"}, "ground_state": {"method": "r²SCAN+rVV10", "program": "dft", "energy_above_hull_meV_per_atom": 21, "magnetic_order": "none"}, "notes_on_the_results": {"notes": ["Without the coupling, neither edge is a threefold level that lies clear of the other bands, so no split-off energy is given."]}, "run_times": {"this_property": ["r²SCAN single point, 2 runs (10 atoms): 9 s (3×3×3 k-mesh) and 12 s (5×5×5 k-mesh) on 4 vCPUs (Intel Xeon).", "r²SCAN single point with band energies, 3 runs (10 atoms, 3×3×3 k-mesh): from 7 s (bands at 15 k-points) to 16 s (bands at 22 k-points) on 4 vCPUs, summing to 31 s.", "r²SCAN+SOC single point with band energies (10 atoms, 3×3×3 k-mesh, with a search for the band edges over many further k-points): 80 s on 16 vCPUs (Intel Xeon).", "Together these used 25 vCPU-minutes."]}}